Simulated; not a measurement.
{"formula": "Ca3Ni4Ga2", "space_group": "C2/m", "property": "optical response and colour of a metal", "method": {"name": "r²SCAN", "program": "dft", "known_error": "In our tests on 21 metals, its reflectance near 633 nm missed the measured one by 4 percentage points in the median, but by 19 to 28 in copper, TiN and AuAl₂, and in an earlier test by 38 in VN."}, "notes": ["The spectrum is that of independent particles, without local fields or spin–orbit coupling. The free electrons' damping isn't calculated, but taken as 0.1 eV. The transitions between bands are smeared by 0.1 eV, and their lifetimes, which would smooth peaks and dips, are left out.", "A reflectance is a flat surface's at normal incidence, and the colour is that of its mirror reflection in daylight. They and ε are means over polarisations. The film is free-standing and has that mean ε, and the sunlight is AM1.5G. The sphere is far smaller than the wavelength, and a value for a range is a mean over photon energy.", "The lowest plasmon is taken as the first energy at which ε₁ rises through zero with an ε₂ under 2, or under 5 if that zero is sharp. The strongest peak of energy loss can lie far higher. Over 8 eV ε₁ often grazes zero, so the plasmon can be many eV wide, and another zero could have counted. Its energy hasn't been tested against measurement."], "values": {"unscreened_plasma_energy_of_free_electrons_eV": 4.08, "least_unscreened_plasma_energy_over_polarisations_eV": 2.24, "polarisation_of_plasmon_and_onset": "in the direction in which the crystal conducts best", "lowest_plasmon_eV": 11.97, "interband_onset_eV": null, "reflectance_percent": {"450 nm": 52, "550 nm": 53, "633 nm": 57, "650 nm": 57}, "permittivity_at_633_nm": {"ε1": -4.0, "ε2": 13}, "interband_ε2": {"0.5 eV": 67, "0.75 eV": 44, "1 eV": 21, "1.25 eV": 16, "1.5 eV": 16, "2 eV": 13, "3 eV": 8.6, "5 eV": 3.7}, "plasmonic_quality_−ε1/ε2_at_633_nm": 0.3, "colour_CIELAB": {"L*": 78, "a*": 3, "b*": 1, "C*": 3}, "sunlight_absorbed_by_an_opaque_piece_percent": 40, "daylight_through_a_10_nm_film_percent": 35, "width_of_hyperbolic_range_eV": 0.0, "absorption_of_a_small_sphere_in_water_um2_per_um3": {"400 to 700 nm": 22, "700 to 1350 nm": 5.9}, "mean_interband_ε2_from_800_to_2500_nm": 29}, "structure": {"cell": {"a": 10.247, "b": 4.075, "c": 8.15, "beta": 102.48}, "sites": [["Ca", "2a", 0, 0, 0], ["Ca", "4i", 0.3779, 0, 0.6191], ["Ni", "4i", 0.0903, 0, 0.6389], ["Ni", "4i", 0.2556, 0, 0.9167], ["Ga", "4i", 0.3188, 0, 0.2219]], "relaxed_in": "r²SCAN", "starting_structure": "a calculated one from the Open Quantum Materials Database"}, "ground_state": {"method": "r²SCAN", "program": "dft", "energy_above_hull_meV_per_atom": 0, "magnetic_order": "none"}, "notes_on_the_results": {"notes": ["The free electrons' plasma energy is 4.08 eV (5.8 along b, 3.3 at 38° from c and 2.2 at 26° from a). The plasmon is given for light polarised in the direction in which the crystal conducts best. That polarisation's ε₁ first rises through zero at 6.32 eV, but with an ε₂ of 2.7 that is too damped to count as a plasmon. With such a loss a zero counts only if its width is under a fifth of its energy, and this one's width is 3.15 eV. The lowest zero that is sharp, or has little loss, is the plasmon at 11.97 eV.", "Up to 8 eV, the mean ε₂ of the transitions between bands has a local peak of 3.8 at 7.0 eV. For light polarised in the direction in which the crystal conducts best, the ε₂ of the transitions between bands is already over 1 at 0.3 eV, the lowest energy that is looked at, so no onset is given. A clear window, in which it stays under 1 just above the plasmon, is looked for only where the plasmon lies under 5 eV.", "At 633 nm, by axis, ε is −9.0 + 9.0i along b, −6.3 + 17i at 30° from c and 3.2 + 13i at 18° from a. Depending on the polarisation, the reflectance runs from 44 to 67%, a contrast of 23 points.", "Between 0.5 and 5 eV, a small sphere of it in water absorbs with its most prominent peak at 4.84 eV, where its cross-section for each volume is 104 μm² per μm³ and ε is −2.0 + 2.9i for the polarisation that absorbs most. The sphere's plasmon needs ε₁ near −3.5 and a small ε₂.", "From 1.05 eV to 3.01 eV, ε₁ is negative for one polarisation and positive for another, and that is the widest of several such stretches. But to count as hyperbolic it has to be larger in size than ε₂ in both, and no such range is 0.05 eV wide. Within that stretch it comes nearest at 1.28 eV, where ε is −27 + 14i along b and 6.7 + 13i at 13° from a."]}, "run_times": {"this_property": ["r²SCAN single point with independent-particle optics (9 atoms, 432 k-points, 150 bands, k·p interpolation between the k-points): 60 s on 16 vCPUs (AMD EPYC)."]}}